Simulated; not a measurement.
{"formula": "Ta2Co2In", "space_group": "P4/mbm", "property": "orbital make-up of the electronic states", "method": {"name": "r²SCAN, with Löwdin's projections of the states", "program": "our DFT code", "known_error": "In our tests on 61 crystals, our DFT code and VASP agreed within 0.05 eV on a centre and 1 point on a share nine times in ten, but another choice of orbitals often changes a share by 10 to 60% of itself, and typically moves a centre by 0.1 eV, or by 0.3 for an early metal's d and 0.7 for a metal's p."}, "notes": ["Our DFT code projects the states on free atoms' orbitals, made orthogonal by Löwdin's method, and our own script averages over energy, so counts and shares are approximate.", "A shell's centre is the mean energy of the middle 80% of its filled states, over all its element's atoms, and its marks are the means around their 10% and 90% points. Its count includes its share of the bonds, so a formally empty shell has one too.", "Energies are from the Fermi level, and states are counted down to −12 eV, or −17 for Ta 5d, In 5s and In 5p. A shell may have gaps between its marks, so its centre is a mean and needn't be a level. Weight in a distant band can pull a mark far out, and the centre too.", "Densities of states are of both spins, and are converged to about 5%, except beside narrow peaks and in dips. Those at the Fermi level are averaged over about 0.1 eV, so beside a steep edge they take in its tail.", "The rest of the states lies in shells that aren't named, such as most elements' outer s, or in no orbital, as between the atoms. Most metals' empty p shells aren't projected on, so their neighbours' counts and shares take in part of that weight.", "These states are calculated without spin–orbit coupling, which would split In 5p and Ta 5d.", "The remaining notes are on the crystal's structure and ground state.", "r²SCAN puts the magnetic metals Cr, Fe and Co too low in energy beside many of their compounds, so one that has been made can seem unstable, most of all where that element is among its competing phases.", "r²SCAN can give a metal moments that are too large, or that the real one lacks, and can choose the wrong order."], "structure": {"cell": {"a": 7.049, "c": 3.084}, "sites": [["Ta", "4g", 0.1638, 0.6638, 0], ["Co", "4h", 0.3709, 0.8709, 0.5], ["In", "2b", 0, 0, 0.5]], "relaxed_in": "r²SCAN", "starting_structure": "a calculated one from the Alexandria database"}, "values": {"filled_shells": {"Ta 5d": {"electrons_per_atom": 4.1, "centre_eV": -2.91, "lower_mark_eV": -5.3, "upper_mark_eV": -0.8}, "Co 3d": {"electrons_per_atom": 7.8, "centre_eV": -2.44, "lower_mark_eV": -4.1, "upper_mark_eV": -1.1}, "In 5s": {"electrons_per_atom": 1.1, "centre_eV": -7.11, "lower_mark_eV": -9.3, "upper_mark_eV": -3.1}, "In 5p": {"electrons_per_atom": 2.5, "centre_eV": -3.82, "lower_mark_eV": -7.2, "upper_mark_eV": -0.9}}, "states_at_the_fermi_level_per_eV_per_atom": 0.28, "mean_states_per_eV_per_atom_in_ranges_from_the_fermi_level": {"−1.5 to 0 eV": 0.77, "−0.3 to 0 eV": 0.34, "0 to 0.3 eV": 0.4, "0 to 1.5 eV": 0.76}, "shares_at_the_fermi_level_percent": {"Ta 5d": 50, "Co 3d": 32, "In 5p": 8, "the rest": 10}, "states_at_the_fermi_level_per_eV_per_atom_of_its_element": {"Ta 5d": 0.35, "Co 3d": 0.23, "In 5s": 0.007, "In 5p": 0.11}}, "ground_state": {"method": "r²SCAN", "program": "our DFT code", "energy_above_hull_meV_per_atom": 67, "magnetic_order": "antiferromagnetic"}, "notes_on_the_results": {"notes": ["Within 1.5 eV of the Fermi level the density of states, per eV and atom and averaged over about 0.1 eV, is highest (1.79) at the lower end of that range. Within 1.5 eV of the Fermi level it is lowest (0.27) at −0.05 eV."]}, "run_times": {"this_property": ["Our DFT code, r²SCAN single point with density of states (10 atoms, 300 k-points, 2,100-point k-mesh for the density of states, spin-polarised): 75 s on 16 vCPUs (AMD EPYC)."]}}